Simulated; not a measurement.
{"formula": "Ti11Ni4Zn9", "space_group": "Cmmm", "property": "electric field gradients and quadrupole couplings", "method": {"name": "r²SCAN", "program": "our DFT code", "known_error": "In our tests on 74 crystals, none a known magnet or with a U, 83 quadrupole couplings lay typically 10% from the measured ones, but small ones can be far off, and in four salts with nearly degenerate d orbitals Fe's Mössbauer splittings were mostly 1.6 to 3 times too large."}, "notes": ["The gradients are for atoms at rest. Vzz is the tensor's principal value of largest size. A coupling is the size of eQVzz/h, for the isotope's tabulated quadrupole moment Q (Stone, IAEA, INDC(NDS)-0833, 2021). A site's number counts its element's sites in the structure's order.", "The gradient at Ni is less sure than the known error says. In our repeats of gradients over 0.3 × 10²¹ V/m² that passed our other checks, our DFT code's and VASP's sizes differed by over a quarter at 17 of 48 sites of Ni and 12 of 44 of Ir, against 4% of all others.", "The gradients are those of the magnetic state, whose order, uneven filling of the orbitals or slight distortion can give a site a gradient or an asymmetry that the structure's symmetry forbids. Where it makes a site's atoms differ, the largest is given. An NQR line leaves out the hyperfine field of that order, which would split it.", "The remaining notes are on the crystal's structure and ground state.", "r²SCAN can give a metal moments that are too large, or that the real one lacks, and can choose the wrong order."], "caution": "Some of these results are doubtful; see the notes after them.", "values": {"sites": {"Ti1": {"Vzz_1e21_V_per_m2": -2.9, "asymmetry": 0.07, "isotope": "49Ti", "quadrupole_coupling_size_MHz": 17.3, "highest_NQR_line_MHz": 3.71}, "Ti2": {"Vzz_1e21_V_per_m2": 3.09, "asymmetry": 0.49, "isotope": "49Ti", "quadrupole_coupling_size_MHz": 18.5, "highest_NQR_line_MHz": 3.86}, "Ti3": {"Vzz_1e21_V_per_m2": -0.67, "asymmetry": 0.24, "isotope": "49Ti", "quadrupole_coupling_size_MHz": 4.0, "highest_NQR_line_MHz": 0.852}, "Ti4": {"Vzz_1e21_V_per_m2": 3.5, "asymmetry": 0.18, "isotope": "49Ti", "quadrupole_coupling_size_MHz": 20.9, "highest_NQR_line_MHz": 4.47}, "Ti5": {"Vzz_1e21_V_per_m2": 1.53, "asymmetry": 0.5, "isotope": "49Ti", "quadrupole_coupling_size_MHz": 9.14, "highest_NQR_line_MHz": 1.91}, "Ni": {"Vzz_1e21_V_per_m2": 4.09, "asymmetry": 0.17, "isotope": "61Ni", "quadrupole_coupling_size_MHz": 16.0, "highest_NQR_line_MHz": 8.06}, "Zn1": {"Vzz_1e21_V_per_m2": 4.56, "asymmetry": 0.11, "Vzz_axis": "along c (towards a neighbouring Zn)", "isotope": "67Zn", "quadrupole_coupling_size_MHz": 13.5, "highest_NQR_line_MHz": 4.03}, "Zn2": {"Vzz_1e21_V_per_m2": 3.25, "asymmetry": 0.47, "Vzz_axis": "along c", "isotope": "67Zn", "quadrupole_coupling_size_MHz": 9.59, "highest_NQR_line_MHz": 2.76}, "Zn3": {"Vzz_1e21_V_per_m2": -3.13, "asymmetry": 0.83, "Vzz_axis": "towards a neighbouring Ni", "isotope": "67Zn", "quadrupole_coupling_size_MHz": 9.23, "highest_NQR_line_MHz": 2.51}}}, "structure": {"cell": {"a": 12.602, "b": 18.857, "c": 2.955}, "sites": [["Ti", "2a", 0, 0, 0], ["Ti", "4g", 0.3051, 0, 0], ["Ti", "4i", 0, 0.1575, 0], ["Ti", "4i", 0, 0.3703, 0], ["Ti", "8p", 0.2359, 0.1754, 0], ["Ni", "8q", 0.1509, 0.3994, 0.5], ["Zn", "2c", 0.5, 0, 0.5], ["Zn", "8q", 0.1025, 0.264, 0.5], ["Zn", "8q", 0.1468, 0.0703, 0.5]], "relaxed_in": "r²SCAN", "starting_structure": "a calculated one from the Alexandria database"}, "ground_state": {"method": "r²SCAN", "program": "our DFT code", "energy_above_hull_meV_per_atom": 3, "magnetic_order": "ferromagnetic", "kind_of_order_is_decided_in_this_method": false}, "notes_on_the_results": {"notes": ["At Ti1, Ti2, Ti3, Ti4, Ti5 and Ni, a coarser mesh of k-points may change the gradient by up to a quarter, or by 0.04 × 10²¹ V/m² where it is small.", "Where the asymmetry is near 1, Vzz's sign and axis say little.", "The remaining notes are on the crystal's structure and ground state.", "The magnetic order is undecided, since the lowest states are too close to rank with confidence."]}, "run_times": {"this_property": ["Our DFT code, r²SCAN single point with electric field gradients, 2 runs (24 atoms, spin-polarised): 59 s (264 k-points) and 1.7 min (550 k-points) on 16 vCPUs (AMD EPYC)."]}}